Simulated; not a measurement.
{"material": "amorphous Y₀.₇Hf₀.₃O₁.₆₅ on GaN", "family": "amorphous insulators on GaN and silicon carbide", "design": {"channel": "GaN", "host": "Y", "guest": "Hf", "share": 0.3, "nitrogen": 0}, "what": "one periodic stack of amorphous Y₀.₇Hf₀.₃O₁.₆₅ and GaN(0001), with two interfaces", "formula": "Ga120Hf12Y28H18N120O75", "method": "Quenched from the melt with the learned potential PET-MAD, and partly relaxed in r²SCAN with the channel's inner planes held. The barriers use this stack's line-up, HSE06 edges for the channel, and dielectric-dependent PBE0 edges for the vibrating glass. The channel is two mirrored halves, whose backs are capped with hydrogen and face each other across a gap.", "check_against_measurements": {"summary": "Barriers for holes were compared with 18 photoemission values from three groups, mostly of simple oxides on GaN. A change of insulator within one group's values was 0.63 eV off, against 1.03 eV for predicting no change, but among the metal oxides alone it was hardly better than predicting no change. Barriers for electrons failed the same check (1.6 eV off, no better than no change), and oxynitrides, the interface's own dipole and the other properties are unchecked.", "properties": {"barrier for holes": {"bar": "missed, with an error in a change of 0.63 eV, where 0.5 was allowed and predicting no change gives 1.03", "least_change_taken_as_resolved": "0.65 eV"}}, "failed": {"barrier for electrons": "an error in a change of 1.63 eV, against a bar of 0.50 and 1.60 for predicting no change"}}, "known_limit": "Against 12 measured cases on GaN and SiC, ten of this method's conduction edges were within about 0.8 eV, as often high as low. MgO's was about 3 eV too low, and that of an oxide of Al and Ti 1.5 eV too high. So a change in the barrier for electrons between insulators was no better than predicting none.", "caveats": ["By our own rule, a cell is partly crystallised if its cations' strongest Bragg peak is over half a perfect crystal's. Glassy ones have 0.15 to 0.4 of it, and some lie between.", "The hybrid's gaps of these glasses can miss those of real films by about 2 eV either way. Silica's is 9.9 eV against a measured 8.9 (Afanas'ev and Stesmans, 2000), and MgO's barriers on GaN are 2.3 eV for holes and 0.1 for electrons, against a measured 1.2 and 2.8 (Supardan and colleagues, 2019)."], "quench_ps": 13.8, "partly_crystallised": false, "strongest_bragg_peak_of_the_cations": 0.307, "barriers_ev": {"electrons": 1.891, "holes": 0.847}, "r2scan_gap_at_one_k_point_ev": 2.244, "largest_force_left_ev_angstrom": 0.057, "structure_from_learned_potential": {"lattice_angstrom": [[9.567, 5.524, 0.0], [-9.567, 5.524, 0.0], [0.0, 0.0, 45.335]], "sites_fractional": [["Ga", 0.0033, 0.5088, 0.6167], ["Ga", 0.1727, 0.8335, 0.6165], ["Ga", 0.0088, 0.0043, 0.6171], ["Ga", 0.173, 0.3366, 0.6185], ["Ga", 0.3366, 0.6651, 0.6195], ["Ga", 0.3403, 0.1731, 0.6152], ["Ga", 0.5033, 0.5013, 0.6199], ["Ga", 0.67, 0.8338, 0.6203], ["Ga", 0.5077, 0.007, 0.6191], ["Ga", 0.6717, 0.3342, 0.6204], ["Ga", 0.8333, 0.6689, 0.619], ["Ga", 0.8388, 0.1697, 0.6187], ["N", 0.1738, 0.6688, 0.6037], ["N", 0.3389, 0.002, 0.6041], ["N", 0.1713, 0.1719, 0.6032], ["N", 0.3391, 0.5015, 0.6044], ["N", 0.5037, 0.8358, 0.6059], ["N", 0.5094, 0.34, 0.6045], ["N", 0.668, 0.6681, 0.6052], ["N", 0.8375, 0.0014, 0.6056], ["N", 0.6737, 0.1705, 0.6044], ["N", 0.8335, 0.5031, 0.6048], ["N", 0.0027, 0.8328, 0.6045], ["N", 0.0047, 0.3389, 0.6054], ["Ga", 0.1681, 0.6667, 0.5609], ["Ga", 0.3346, 0.0, 0.5611], ["Ga", 0.167, 0.1677, 0.5607], ["Ga", 0.3345, 0.5003, 0.5616], ["Ga", 0.5005, 0.8336, 0.5624], ["Ga", 0.5025, 0.3355, 0.5615], ["Ga", 0.6665, 0.6668, 0.5619], ["Ga", 0.8331, 0.9998, 0.5619], ["Ga", 0.6674, 0.1675, 0.5616], ["Ga", 0.8324, 0.4999, 0.5617], ["Ga", 0.9997, 0.8327, 0.5613], ["Ga", 0.0007, 0.3337, 0.5617], ["N", 0.0, 0.5, 0.5475], ["N", 0.1667, 0.8333, 0.5475], ["N", 0.0, 0.0, 0.5475], ["N", 0.1667, 0.3333, 0.5475], ["N", 0.3333, 0.6667, 0.5475], ["N", 0.3333, 0.1667, 0.5475], ["N", 0.5, 0.5, 0.5475], ["N", 0.6667, 0.8333, 0.5475], ["N", 0.5, 0.0, 0.5475], ["N", 0.6667, 0.3333, 0.5475], ["N", 0.8333, 0.6667, 0.5475], ["N", 0.8333, 0.1667, 0.5475], ["Ga", 0.0, 0.5, 0.5043], ["Ga", 0.1667, 0.8333, 0.5043], ["Ga", 0.0, 0.0, 0.5043], ["Ga", 0.1667, 0.3333, 0.5043], ["Ga", 0.3333, 0.6667, 0.5043], ["Ga", 0.3333, 0.1667, 0.5043], ["Ga", 0.5, 0.5, 0.5043], ["Ga", 0.6667, 0.8333, 0.5043], ["Ga", 0.5, 0.0, 0.5043], ["Ga", 0.6667, 0.3333, 0.5043], ["Ga", 0.8333, 0.6667, 0.5043], ["Ga", 0.8333, 0.1667, 0.5043], ["N", 0.1667, 0.6667, 0.4902], ["N", 0.3333, 1.0, 0.4902], ["N", 0.1667, 0.1667, 0.4902], ["N", 0.3333, 0.5, 0.4902], ["N", 0.5, 0.8333, 0.4902], ["N", 0.5, 0.3333, 0.4902], ["N", 0.6667, 0.6667, 0.4902], ["N", 0.8333, 1.0, 0.4902], ["N", 0.6667, 0.1667, 0.4902], ["N", 0.8333, 0.5, 0.4902], ["N", 0.0, 0.8333, 0.4902], ["N", 1.0, 0.3333, 0.4902], ["Ga", 0.1667, 0.6667, 0.447], ["Ga", 0.3333, 1.0, 0.447], ["Ga", 0.1667, 0.1667, 0.447], ["Ga", 0.3333, 0.5, 0.447], ["Ga", 0.5, 0.8333, 0.447], ["Ga", 0.5, 0.3333, 0.447], ["Ga", 0.6667, 0.6667, 0.447], ["Ga", 0.8333, 1.0, 0.447], ["Ga", 0.6667, 0.1667, 0.447], ["Ga", 0.8333, 0.5, 0.447], ["Ga", 0.0, 0.8333, 0.447], ["Ga", 1.0, 0.3333, 0.447], ["N", 0.0, 0.5, 0.4329], ["N", 0.1667, 0.8333, 0.4329], ["N", 0.0, 0.0, 0.4329], ["N", 0.1667, 0.3333, 0.4329], ["N", 0.3333, 0.6667, 0.4329], ["N", 0.3333, 0.1667, 0.4329], ["N", 0.5, 0.5, 0.4329], ["N", 0.6667, 0.8333, 0.4329], ["N", 0.5, 0.0, 0.4329], ["N", 0.6667, 0.3333, 0.4329], ["N", 0.8333, 0.6667, 0.4329], ["N", 0.8333, 0.1667, 0.4329], ["Ga", 0.0, 0.5, 0.3897], ["Ga", 0.1667, 0.8333, 0.3897], ["Ga", 0.0, 0.0, 0.3897], ["Ga", 0.1667, 0.3333, 0.3897], ["Ga", 0.3333, 0.6667, 0.3897], ["Ga", 0.3333, 0.1667, 0.3897], ["Ga", 0.5, 0.5, 0.3897], ["Ga", 0.6667, 0.8333, 0.3897], ["Ga", 0.5, 0.0, 0.3897], ["Ga", 0.6667, 0.3333, 0.3897], ["Ga", 0.8333, 0.6667, 0.3897], ["Ga", 0.8333, 0.1667, 0.3897], ["N", 0.1667, 0.6667, 0.3756], ["N", 0.3333, 1.0, 0.3756], ["N", 0.1667, 0.1667, 0.3756], ["N", 0.3333, 0.5, 0.3756], ["N", 0.5, 0.8333, 0.3756], ["N", 0.5, 0.3333, 0.3756], ["N", 0.6667, 0.6667, 0.3756], ["N", 0.8333, 1.0, 0.3756], ["N", 0.6667, 0.1667, 0.3756], ["N", 0.8333, 0.5, 0.3756], ["N", 0.0, 0.8333, 0.3756], ["N", 1.0, 0.3333, 0.3756], ["H", 0.3333, 1.0, 0.3531], ["H", 0.1667, 0.1667, 0.3531], ["H", 0.3333, 0.5, 0.3531], ["H", 0.5, 0.8333, 0.3531], ["H", 0.6667, 0.6667, 0.3531], ["H", 0.6667, 0.1667, 0.3531], ["H", 0.8333, 0.5, 0.3531], ["H", 0.0, 0.8333, 0.3531], ["H", 1.0, 0.3333, 0.3531], ["Ga", 0.005, 0.5001, 0.003], ["Ga", 0.1641, 0.8297, 0.0003], ["Ga", 0.9996, 0.9951, 0.9981], ["Ga", 0.1638, 0.3287, 0.0007], ["Ga", 0.3359, 0.6622, 0.9991], ["Ga", 0.3332, 0.1658, 0.9984], ["Ga", 0.4969, 0.4914, 0.9992], ["Ga", 0.6674, 0.8398, 0.0004], ["Ga", 0.493, 0.9931, 0.0009], ["Ga", 0.6652, 0.3288, 0.0019], ["Ga", 0.8312, 0.6616, 0.9989], ["Ga", 0.8327, 0.1699, 0.9994], ["N", 0.172, 0.6683, 0.0147], ["N", 0.3284, 0.9984, 0.0139], ["N", 0.1659, 0.1614, 0.0134], ["N", 0.3334, 0.4952, 0.0138], ["N", 0.4974, 0.829, 0.0147], ["N", 0.4983, 0.3295, 0.0145], ["N", 0.6633, 0.665, 0.0122], ["N", 0.837, 0.0035, 0.0134], ["N", 0.663, 0.1607, 0.0143], ["N", 0.8338, 0.4978, 0.0143], ["N", 0.9968, 0.8285, 0.0136], ["N", 0.999, 0.3308, 0.0151], ["Ga", 0.1684, 0.6677, 0.0576], ["Ga", 0.3326, 0.0003, 0.0571], ["Ga", 0.1667, 0.1654, 0.0567], ["Ga", 0.3335, 0.4997, 0.057], ["Ga", 0.4994, 0.8324, 0.0574], ["Ga", 0.4991, 0.3327, 0.0574], ["Ga", 0.6661, 0.6664, 0.0564], ["Ga", 0.8345, 0.0009, 0.0568], ["Ga", 0.6665, 0.1655, 0.0574], ["Ga", 0.8335, 0.5003, 0.0575], ["Ga", 0.9996, 0.833, 0.0569], ["Ga", 0.9998, 0.3324, 0.0578], ["N", 0.0, 0.5, 0.0714], ["N", 0.1667, 0.8333, 0.0714], ["N", 0.0, 0.0, 0.0714], ["N", 0.1667, 0.3333, 0.0714], ["N", 0.3333, 0.6667, 0.0714], ["N", 0.3333, 0.1667, 0.0714], ["N", 0.5, 0.5, 0.0714], ["N", 0.6667, 0.8333, 0.0714], ["N", 0.5, 0.0, 0.0714], ["N", 0.6667, 0.3333, 0.0714], ["N", 0.8333, 0.6667, 0.0714], ["N", 0.8333, 0.1667, 0.0714], ["Ga", 0.0, 0.5, 0.1146], ["Ga", 0.1667, 0.8333, 0.1146], ["Ga", 0.0, 0.0, 0.1146], ["Ga", 0.1667, 0.3333, 0.1146], ["Ga", 0.3333, 0.6667, 0.1146], ["Ga", 0.3333, 0.1667, 0.1146], ["Ga", 0.5, 0.5, 0.1146], ["Ga", 0.6667, 0.8333, 0.1146], ["Ga", 0.5, 0.0, 0.1146], ["Ga", 0.6667, 0.3333, 0.1146], ["Ga", 0.8333, 0.6667, 0.1146], ["Ga", 0.8333, 0.1667, 0.1146], ["N", 0.1667, 0.6667, 0.1287], ["N", 0.3333, 1.0, 0.1287], ["N", 0.1667, 0.1667, 0.1287], ["N", 0.3333, 0.5, 0.1287], ["N", 0.5, 0.8333, 0.1287], ["N", 0.5, 0.3333, 0.1287], ["N", 0.6667, 0.6667, 0.1287], ["N", 0.8333, 1.0, 0.1287], ["N", 0.6667, 0.1667, 0.1287], ["N", 0.8333, 0.5, 0.1287], ["N", 0.0, 0.8333, 0.1287], ["N", 1.0, 0.3333, 0.1287], ["Ga", 0.1667, 0.6667, 0.1719], ["Ga", 0.3333, 1.0, 0.1719], ["Ga", 0.1667, 0.1667, 0.1719], ["Ga", 0.3333, 0.5, 0.1719], ["Ga", 0.5, 0.8333, 0.1719], ["Ga", 0.5, 0.3333, 0.1719], ["Ga", 0.6667, 0.6667, 0.1719], ["Ga", 0.8333, 1.0, 0.1719], ["Ga", 0.6667, 0.1667, 0.1719], ["Ga", 0.8333, 0.5, 0.1719], ["Ga", 0.0, 0.8333, 0.1719], ["Ga", 1.0, 0.3333, 0.1719], ["N", 0.0, 0.5, 0.186], ["N", 0.1667, 0.8333, 0.186], ["N", 0.0, 0.0, 0.186], ["N", 0.1667, 0.3333, 0.186], ["N", 0.3333, 0.6667, 0.186], ["N", 0.3333, 0.1667, 0.186], ["N", 0.5, 0.5, 0.186], ["N", 0.6667, 0.8333, 0.186], ["N", 0.5, 0.0, 0.186], ["N", 0.6667, 0.3333, 0.186], ["N", 0.8333, 0.6667, 0.186], ["N", 0.8333, 0.1667, 0.186], ["Ga", 0.0, 0.5, 0.2292], ["Ga", 0.1667, 0.8333, 0.2292], ["Ga", 0.0, 0.0, 0.2292], ["Ga", 0.1667, 0.3333, 0.2292], ["Ga", 0.3333, 0.6667, 0.2292], ["Ga", 0.3333, 0.1667, 0.2292], ["Ga", 0.5, 0.5, 0.2292], ["Ga", 0.6667, 0.8333, 0.2292], ["Ga", 0.5, 0.0, 0.2292], ["Ga", 0.6667, 0.3333, 0.2292], ["Ga", 0.8333, 0.6667, 0.2292], ["Ga", 0.8333, 0.1667, 0.2292], ["N", 0.1667, 0.6667, 0.2433], ["N", 0.3333, 1.0, 0.2433], ["N", 0.1667, 0.1667, 0.2433], ["N", 0.3333, 0.5, 0.2433], ["N", 0.5, 0.8333, 0.2433], ["N", 0.5, 0.3333, 0.2433], ["N", 0.6667, 0.6667, 0.2433], ["N", 0.8333, 1.0, 0.2433], ["N", 0.6667, 0.1667, 0.2433], ["N", 0.8333, 0.5, 0.2433], ["N", 0.0, 0.8333, 0.2433], ["N", 1.0, 0.3333, 0.2433], ["H", 0.3333, 1.0, 0.2658], ["H", 0.1667, 0.1667, 0.2658], ["H", 0.3333, 0.5, 0.2658], ["H", 0.5, 0.8333, 0.2658], ["H", 0.6667, 0.6667, 0.2658], ["H", 0.6667, 0.1667, 0.2658], ["H", 0.8333, 0.5, 0.2658], ["H", 0.0, 0.8333, 0.2658], ["H", 1.0, 0.3333, 0.2658], ["Y", 0.9848, 0.1501, 0.9346], ["Y", 0.538, 0.0529, 0.8633], ["O", 0.6605, 0.5017, 0.7131], ["O", 0.2035, 0.1739, 0.8271], ["Y", 0.6461, 0.6824, 0.9386], ["O", 0.8563, 0.1788, 0.6603], ["O", 0.159, 0.2893, 0.775], ["O", 0.0451, 0.5545, 0.8513], ["Y", 0.6453, 0.022, 0.9335], ["Y", 0.0198, 0.3847, 0.6814], ["Y", 0.2291, 0.1589, 0.8737], ["O", 0.4586, 0.3919, 0.8271], ["Y", 0.9897, 0.2925, 0.7506], ["Hf", 0.5168, 0.8225, 0.8116], ["Y", 0.9954, 0.0978, 0.8104], ["O", 0.6809, 0.7817, 0.7975], ["O", 0.8652, 0.6291, 0.7791], ["O", 0.5633, 0.8949, 0.8926], ["Y", 0.8754, 0.0018, 0.6876], ["O", 0.1463, 0.9584, 0.8979], ["O", 0.3572, 0.6285, 0.796], ["O", 0.6685, 0.8642, 0.9598], ["O", 0.0355, 0.3004, 0.8323], ["O", 0.2976, 0.8102, 0.9035], ["Hf", 0.6653, 0.6579, 0.6914], ["O", 0.8997, 0.3479, 0.8943], ["O", 0.6876, 0.4557, 0.9049], ["O", 0.1253, 0.266, 0.897], ["O", 0.1728, 0.8306, 0.658], ["O", 0.3687, 0.8077, 0.8457], ["O", 0.8311, 0.1906, 0.9579], ["O", 0.5866, 0.2062, 0.7187], ["Y", 0.0332, 0.5902, 0.8032], ["O", 0.0185, 0.1478, 0.7196], ["O", 0.4011, 0.3287, 0.8987], ["O", 0.8593, 0.3127, 0.7143], ["O", 0.3598, 0.8508, 0.7204], ["O", 0.7569, 0.5991, 0.843], ["O", 0.0287, 0.5123, 0.9625], ["Y", 0.2128, 0.177, 0.7421], ["O", 0.3435, 0.0533, 0.8538], ["Y", 0.3264, 0.6783, 0.7497], ["Hf", 0.7454, 0.9018, 0.8713], ["Hf", 0.0781, 0.3982, 0.8713], ["O", 0.677, 0.8231, 0.6611], ["O", 0.818, 0.6536, 0.9583], ["O", 0.3173, 0.0999, 0.7114], ["Y", 0.729, 0.1956, 0.8048], ["O", 0.205, 0.5453, 0.905], ["O", 0.9999, 0.6338, 0.9111], ["Y", 0.9696, 0.8079, 0.9266], ["Y", 0.7616, 0.4295, 0.7473], ["O", 0.2848, 0.0622, 0.771], ["O", 0.6873, 0.005, 0.7084], ["Y", 0.412, 0.1784, 0.8114], ["O", 0.5337, 0.0227, 0.6596], ["O", 0.601, 0.2588, 0.777], ["O", 0.8425, 0.1117, 0.7769], ["O", 0.3513, 0.3561, 0.7145], ["Y", 0.7446, 0.9027, 0.7565], ["Y", 0.1782, 0.8243, 0.8612], ["Hf", 0.8441, 0.7524, 0.8126], ["Y", 0.8526, 0.4259, 0.9347], ["O", 0.044, 0.782, 0.8226], ["O", 0.1526, 0.3131, 0.9607], ["O", 0.1569, 0.8183, 0.9582], ["O", 0.057, 0.8707, 0.7062], ["O", 0.1806, 0.3544, 0.6592], ["O", 0.0036, 0.5406, 0.6573], ["O", 0.1825, 0.4842, 0.7163], ["Y", 0.303, 0.4358, 0.9281], ["O", 0.3258, 0.6384, 0.9583], ["O", 0.0394, 0.0157, 0.6574], ["O", 0.9589, 0.6044, 0.7218], ["O", 0.5025, 0.4988, 0.6619], ["O", 0.9526, 0.9203, 0.7773], ["O", 0.6643, 0.3288, 0.9613], ["Y", 0.323, 0.9931, 0.932], ["O", 0.5615, 0.7264, 0.8516], ["O", 0.7844, 0.7775, 0.9005], ["O", 0.1712, 0.7163, 0.7695], ["O", 0.9977, 0.983, 0.9571], ["Hf", 0.3922, 0.7014, 0.8806], ["O", 0.4944, 0.4687, 0.9568], ["Y", 0.8192, 0.4639, 0.8669], ["O", 0.5301, 0.144, 0.911], ["Hf", 0.3316, 0.4878, 0.6884], ["O", 0.4911, 0.6597, 0.7098], ["O", 0.6901, 0.0032, 0.8376], ["O", 0.7915, 0.815, 0.7167], ["Hf", 0.2016, 0.0074, 0.6772], ["O", 0.5029, 0.0171, 0.8055], ["Hf", 0.526, 0.3166, 0.9308], ["Y", 0.0463, 0.805, 0.7536], ["O", 0.6712, 0.2687, 0.8445], ["O", 0.902, 0.3923, 0.7792], ["Hf", 0.1767, 0.6608, 0.9362], ["O", 0.5299, 0.8656, 0.7659], ["O", 0.672, 0.3147, 0.6607], ["O", 0.4668, 0.9696, 0.9611], ["O", 0.8262, 0.6717, 0.6612], ["Hf", 0.6924, 0.1719, 0.688], ["Y", 0.55, 0.5227, 0.8653], ["Y", 0.454, 0.0346, 0.752], ["O", 0.2951, 0.5041, 0.8581], ["Hf", 0.9909, 0.6861, 0.6833], ["O", 0.896, 0.9212, 0.8419], ["Y", 0.4944, 0.3042, 0.691], ["Y", 0.4831, 0.8381, 0.6859], ["O", 0.3467, 0.1752, 0.6551], ["Y", 0.2819, 0.4153, 0.8146], ["O", 0.3393, 0.65, 0.6597], ["O", 0.4851, 0.6114, 0.9051], ["O", 0.3548, 0.1757, 0.9569], ["O", 0.8251, 0.0528, 0.9012]]}, "structure_after_r2scan": {"lattice_angstrom": [[9.567, 5.524, 0.0], [-9.567, 5.524, 0.0], [0.0, 0.0, 45.335]], "sites_fractional": [["Ga", 0.0027, 0.5074, 0.6175], ["Ga", 0.172, 0.8329, 0.6167], ["Ga", 0.008, 0.0043, 0.6174], ["Ga", 0.1727, 0.3368, 0.6189], ["Ga", 0.336, 0.6653, 0.6194], ["Ga", 0.3391, 0.1726, 0.6153], ["Ga", 0.5024, 0.5013, 0.6202], ["Ga", 0.6693, 0.8337, 0.6205], ["Ga", 0.5065, 0.0067, 0.6192], ["Ga", 0.6705, 0.3338, 0.6206], ["Ga", 0.8328, 0.6685, 0.6194], ["Ga", 0.8373, 0.1691, 0.6189], ["N", 0.1723, 0.6679, 0.6039], ["N", 0.3378, 0.0017, 0.6041], ["N", 0.1704, 0.1718, 0.6033], ["N", 0.3386, 0.5015, 0.6045], ["N", 0.5035, 0.8361, 0.6059], ["N", 0.5084, 0.3398, 0.6046], ["N", 0.6679, 0.6679, 0.6054], ["N", 0.837, 0.0012, 0.6057], ["N", 0.6728, 0.1705, 0.6045], ["N", 0.8335, 0.5029, 0.6051], ["N", 0.0021, 0.8327, 0.6048], ["N", 0.0039, 0.3381, 0.6056], ["Ga", 0.1679, 0.6666, 0.5612], ["Ga", 0.3345, 1.0, 0.5612], ["Ga", 0.1669, 0.1678, 0.5609], ["Ga", 0.3344, 0.5002, 0.5618], ["Ga", 0.5006, 0.8337, 0.5625], ["Ga", 0.5024, 0.3356, 0.5617], ["Ga", 0.6665, 0.6667, 0.5621], ["Ga", 0.8331, 0.9999, 0.5621], ["Ga", 0.6674, 0.1675, 0.5618], ["Ga", 0.8325, 0.5001, 0.562], ["Ga", 0.9997, 0.8327, 0.5616], ["Ga", 0.0006, 0.3338, 0.562], ["N", 0.0, 0.5, 0.5475], ["N", 0.1667, 0.8333, 0.5475], ["N", 0.0, 0.0, 0.5475], ["N", 0.1667, 0.3333, 0.5475], ["N", 0.3333, 0.6667, 0.5475], ["N", 0.3333, 0.1667, 0.5475], ["N", 0.5, 0.5, 0.5475], ["N", 0.6667, 0.8333, 0.5475], ["N", 0.5, 0.0, 0.5475], ["N", 0.6667, 0.3333, 0.5475], ["N", 0.8333, 0.6667, 0.5475], ["N", 0.8333, 0.1667, 0.5475], ["Ga", 0.0, 0.5, 0.5043], ["Ga", 0.1667, 0.8333, 0.5043], ["Ga", 0.0, 0.0, 0.5043], ["Ga", 0.1667, 0.3333, 0.5043], ["Ga", 0.3333, 0.6667, 0.5043], ["Ga", 0.3333, 0.1667, 0.5043], ["Ga", 0.5, 0.5, 0.5043], ["Ga", 0.6667, 0.8333, 0.5043], ["Ga", 0.5, 0.0, 0.5043], ["Ga", 0.6667, 0.3333, 0.5043], ["Ga", 0.8333, 0.6667, 0.5043], ["Ga", 0.8333, 0.1667, 0.5043], ["N", 0.1667, 0.6667, 0.4902], ["N", 0.3333, 1.0, 0.4902], ["N", 0.1667, 0.1667, 0.4902], ["N", 0.3333, 0.5, 0.4902], ["N", 0.5, 0.8333, 0.4902], ["N", 0.5, 0.3333, 0.4902], ["N", 0.6667, 0.6667, 0.4902], ["N", 0.8333, 1.0, 0.4902], ["N", 0.6667, 0.1667, 0.4902], ["N", 0.8333, 0.5, 0.4902], ["N", 0.0, 0.8333, 0.4902], ["N", 1.0, 0.3333, 0.4902], ["Ga", 0.1667, 0.6667, 0.447], ["Ga", 0.3333, 1.0, 0.447], ["Ga", 0.1667, 0.1667, 0.447], ["Ga", 0.3333, 0.5, 0.447], ["Ga", 0.5, 0.8333, 0.447], ["Ga", 0.5, 0.3333, 0.447], ["Ga", 0.6667, 0.6667, 0.447], ["Ga", 0.8333, 1.0, 0.447], ["Ga", 0.6667, 0.1667, 0.447], ["Ga", 0.8333, 0.5, 0.447], ["Ga", 0.0, 0.8333, 0.447], ["Ga", 1.0, 0.3333, 0.447], ["N", 0.0, 0.5, 0.4329], ["N", 0.1667, 0.8333, 0.4329], ["N", 0.0, 0.0, 0.4329], ["N", 0.1667, 0.3333, 0.4329], ["N", 0.3333, 0.6667, 0.4329], ["N", 0.3333, 0.1667, 0.4329], ["N", 0.5, 0.5, 0.4329], ["N", 0.6667, 0.8333, 0.4329], ["N", 0.5, 0.0, 0.4329], ["N", 0.6667, 0.3333, 0.4329], ["N", 0.8333, 0.6667, 0.4329], ["N", 0.8333, 0.1667, 0.4329], ["Ga", 0.0, 0.5, 0.3897], ["Ga", 0.1667, 0.8333, 0.3897], ["Ga", 0.0, 0.0, 0.3897], ["Ga", 0.1667, 0.3333, 0.3897], ["Ga", 0.3333, 0.6667, 0.3897], ["Ga", 0.3333, 0.1667, 0.3897], ["Ga", 0.5, 0.5, 0.3897], ["Ga", 0.6667, 0.8333, 0.3897], ["Ga", 0.5, 0.0, 0.3897], ["Ga", 0.6667, 0.3333, 0.3897], ["Ga", 0.8333, 0.6667, 0.3897], ["Ga", 0.8333, 0.1667, 0.3897], ["N", 0.1667, 0.6667, 0.3756], ["N", 0.3333, 1.0, 0.3756], ["N", 0.1667, 0.1667, 0.3756], ["N", 0.3333, 0.5, 0.3756], ["N", 0.5, 0.8333, 0.3756], ["N", 0.5, 0.3333, 0.3756], ["N", 0.6667, 0.6667, 0.3756], ["N", 0.8333, 1.0, 0.3756], ["N", 0.6667, 0.1667, 0.3756], ["N", 0.8333, 0.5, 0.3756], ["N", 0.0, 0.8333, 0.3756], ["N", 1.0, 0.3333, 0.3756], ["H", 0.3333, 1.0, 0.3531], ["H", 0.1667, 0.1667, 0.3531], ["H", 0.3333, 0.5, 0.3531], ["H", 0.5, 0.8333, 0.3531], ["H", 0.6667, 0.6667, 0.3531], ["H", 0.6667, 0.1667, 0.3531], ["H", 0.8333, 0.5, 0.3531], ["H", 0.0, 0.8333, 0.3531], ["H", 1.0, 0.3333, 0.3531], ["Ga", 0.0017, 0.4997, 0.0026], ["Ga", 0.1616, 0.8303, 0.0006], ["Ga", 0.9969, 0.9961, 0.9988], ["Ga", 0.1607, 0.3285, 0.0007], ["Ga", 0.3325, 0.6626, 0.9993], ["Ga", 0.3308, 0.1664, 0.9989], ["Ga", 0.4935, 0.4914, 0.9992], ["Ga", 0.6642, 0.84, 0.0], ["Ga", 0.49, 0.9935, 0.0009], ["Ga", 0.6623, 0.3288, 0.0015], ["Ga", 0.8282, 0.6617, 0.9988], ["Ga", 0.8292, 0.1685, 0.9999], ["N", 0.1687, 0.668, 0.0147], ["N", 0.3259, 0.9988, 0.0143], ["N", 0.1638, 0.1622, 0.0138], ["N", 0.3305, 0.4954, 0.0139], ["N", 0.4949, 0.8295, 0.0147], ["N", 0.4966, 0.3303, 0.0145], ["N", 0.6608, 0.6653, 0.0121], ["N", 0.8336, 0.0026, 0.0139], ["N", 0.66, 0.1613, 0.0145], ["N", 0.831, 0.4977, 0.0142], ["N", 0.9939, 0.8284, 0.0137], ["N", 0.9963, 0.3312, 0.0151], ["Ga", 0.168, 0.6676, 0.0574], ["Ga", 0.3323, 0.0003, 0.0571], ["Ga", 0.1665, 0.1657, 0.0568], ["Ga", 0.3332, 0.4996, 0.0569], ["Ga", 0.4992, 0.8326, 0.0573], ["Ga", 0.499, 0.3328, 0.0573], ["Ga", 0.6657, 0.6665, 0.0562], ["Ga", 0.8339, 0.0007, 0.0569], ["Ga", 0.666, 0.1657, 0.0573], ["Ga", 0.833, 0.5002, 0.0573], ["Ga", 0.9991, 0.8329, 0.0568], ["Ga", 0.9995, 0.3326, 0.0577], ["N", 0.0, 0.5, 0.0714], ["N", 0.1667, 0.8333, 0.0714], ["N", 0.0, 0.0, 0.0714], ["N", 0.1667, 0.3333, 0.0714], ["N", 0.3333, 0.6667, 0.0714], ["N", 0.3333, 0.1667, 0.0714], ["N", 0.5, 0.5, 0.0714], ["N", 0.6667, 0.8333, 0.0714], ["N", 0.5, 0.0, 0.0714], ["N", 0.6667, 0.3333, 0.0714], ["N", 0.8333, 0.6667, 0.0714], ["N", 0.8333, 0.1667, 0.0714], ["Ga", 0.0, 0.5, 0.1146], ["Ga", 0.1667, 0.8333, 0.1146], ["Ga", 0.0, 0.0, 0.1146], ["Ga", 0.1667, 0.3333, 0.1146], ["Ga", 0.3333, 0.6667, 0.1146], ["Ga", 0.3333, 0.1667, 0.1146], ["Ga", 0.5, 0.5, 0.1146], ["Ga", 0.6667, 0.8333, 0.1146], ["Ga", 0.5, 0.0, 0.1146], ["Ga", 0.6667, 0.3333, 0.1146], ["Ga", 0.8333, 0.6667, 0.1146], ["Ga", 0.8333, 0.1667, 0.1146], ["N", 0.1667, 0.6667, 0.1287], ["N", 0.3333, 1.0, 0.1287], ["N", 0.1667, 0.1667, 0.1287], ["N", 0.3333, 0.5, 0.1287], ["N", 0.5, 0.8333, 0.1287], ["N", 0.5, 0.3333, 0.1287], ["N", 0.6667, 0.6667, 0.1287], ["N", 0.8333, 1.0, 0.1287], ["N", 0.6667, 0.1667, 0.1287], ["N", 0.8333, 0.5, 0.1287], ["N", 0.0, 0.8333, 0.1287], ["N", 1.0, 0.3333, 0.1287], ["Ga", 0.1667, 0.6667, 0.1719], ["Ga", 0.3333, 1.0, 0.1719], ["Ga", 0.1667, 0.1667, 0.1719], ["Ga", 0.3333, 0.5, 0.1719], ["Ga", 0.5, 0.8333, 0.1719], ["Ga", 0.5, 0.3333, 0.1719], ["Ga", 0.6667, 0.6667, 0.1719], ["Ga", 0.8333, 1.0, 0.1719], ["Ga", 0.6667, 0.1667, 0.1719], ["Ga", 0.8333, 0.5, 0.1719], ["Ga", 0.0, 0.8333, 0.1719], ["Ga", 1.0, 0.3333, 0.1719], ["N", 0.0, 0.5, 0.186], ["N", 0.1667, 0.8333, 0.186], ["N", 0.0, 0.0, 0.186], ["N", 0.1667, 0.3333, 0.186], ["N", 0.3333, 0.6667, 0.186], ["N", 0.3333, 0.1667, 0.186], ["N", 0.5, 0.5, 0.186], ["N", 0.6667, 0.8333, 0.186], ["N", 0.5, 0.0, 0.186], ["N", 0.6667, 0.3333, 0.186], ["N", 0.8333, 0.6667, 0.186], ["N", 0.8333, 0.1667, 0.186], ["Ga", 0.0, 0.5, 0.2292], ["Ga", 0.1667, 0.8333, 0.2292], ["Ga", 0.0, 0.0, 0.2292], ["Ga", 0.1667, 0.3333, 0.2292], ["Ga", 0.3333, 0.6667, 0.2292], ["Ga", 0.3333, 0.1667, 0.2292], ["Ga", 0.5, 0.5, 0.2292], ["Ga", 0.6667, 0.8333, 0.2292], ["Ga", 0.5, 0.0, 0.2292], ["Ga", 0.6667, 0.3333, 0.2292], ["Ga", 0.8333, 0.6667, 0.2292], ["Ga", 0.8333, 0.1667, 0.2292], ["N", 0.1667, 0.6667, 0.2433], ["N", 0.3333, 1.0, 0.2433], ["N", 0.1667, 0.1667, 0.2433], ["N", 0.3333, 0.5, 0.2433], ["N", 0.5, 0.8333, 0.2433], ["N", 0.5, 0.3333, 0.2433], ["N", 0.6667, 0.6667, 0.2433], ["N", 0.8333, 1.0, 0.2433], ["N", 0.6667, 0.1667, 0.2433], ["N", 0.8333, 0.5, 0.2433], ["N", 0.0, 0.8333, 0.2433], ["N", 1.0, 0.3333, 0.2433], ["H", 0.3333, 1.0, 0.2658], ["H", 0.1667, 0.1667, 0.2658], ["H", 0.3333, 0.5, 0.2658], ["H", 0.5, 0.8333, 0.2658], ["H", 0.6667, 0.6667, 0.2658], ["H", 0.6667, 0.1667, 0.2658], ["H", 0.8333, 0.5, 0.2658], ["H", 0.0, 0.8333, 0.2658], ["H", 1.0, 0.3333, 0.2658], ["Y", 0.9745, 0.1486, 0.9346], ["Y", 0.5224, 0.0506, 0.863], ["O", 0.6531, 0.5024, 0.7137], ["O", 0.1867, 0.167, 0.8266], ["Y", 0.6374, 0.6797, 0.9379], ["O", 0.851, 0.176, 0.6605], ["O", 0.1447, 0.2859, 0.7749], ["O", 0.0337, 0.5532, 0.8513], ["Y", 0.6369, 0.0238, 0.9333], ["Y", 0.0167, 0.3754, 0.6825], ["Y", 0.2162, 0.1593, 0.8732], ["O", 0.4383, 0.3821, 0.8278], ["Y", 0.9753, 0.2907, 0.7516], ["Hf", 0.4998, 0.8209, 0.812], ["Y", 0.9803, 0.0935, 0.8101], ["O", 0.662, 0.7775, 0.7976], ["O", 0.8541, 0.6278, 0.7796], ["O", 0.5528, 0.8949, 0.8926], ["Y", 0.8716, 0.0016, 0.6878], ["O", 0.1374, 0.9639, 0.899], ["O", 0.3352, 0.6261, 0.7961], ["O", 0.6602, 0.8609, 0.9596], ["O", 0.0233, 0.2958, 0.8333], ["O", 0.2918, 0.8132, 0.9043], ["Hf", 0.665, 0.6601, 0.6917], ["O", 0.8913, 0.358, 0.8955], ["O", 0.6759, 0.4609, 0.9046], ["O", 0.1145, 0.2676, 0.8975], ["O", 0.1724, 0.8295, 0.6582], ["O", 0.3513, 0.8037, 0.8463], ["O", 0.8217, 0.1804, 0.9591], ["O", 0.5798, 0.2073, 0.7183], ["Y", 0.0279, 0.5957, 0.8031], ["O", 0.0155, 0.162, 0.7178], ["O", 0.3882, 0.3259, 0.8993], ["O", 0.8526, 0.315, 0.7147], ["O", 0.3536, 0.8531, 0.7191], ["O", 0.7365, 0.5952, 0.843], ["O", 0.0196, 0.5152, 0.9622], ["Y", 0.2053, 0.1842, 0.741], ["O", 0.3265, 0.0495, 0.8547], ["Y", 0.3115, 0.6818, 0.7495], ["Hf", 0.7325, 0.9021, 0.8712], ["Hf", 0.0655, 0.3979, 0.8717], ["O", 0.6773, 0.8255, 0.6613], ["O", 0.8132, 0.6497, 0.958], ["O", 0.3115, 0.1025, 0.7116], ["Y", 0.7126, 0.192, 0.8048], ["O", 0.1954, 0.5461, 0.9052], ["O", 0.9999, 0.6488, 0.91], ["Y", 0.9624, 0.8151, 0.927], ["Y", 0.751, 0.4277, 0.7476], ["O", 0.2688, 0.0636, 0.7703], ["O", 0.6834, 0.0061, 0.7089], ["Y", 0.3905, 0.1687, 0.8113], ["O", 0.5308, 0.0239, 0.6595], ["O", 0.5866, 0.2536, 0.7766], ["O", 0.8278, 0.1087, 0.7768], ["O", 0.3495, 0.3616, 0.7146], ["Y", 0.7257, 0.8989, 0.7566], ["Y", 0.1592, 0.8173, 0.8634], ["Hf", 0.8279, 0.7486, 0.8129], ["Y", 0.8447, 0.4478, 0.9341], ["O", 0.0241, 0.7749, 0.8249], ["O", 0.1439, 0.311, 0.961], ["O", 0.152, 0.8206, 0.9589], ["O", 0.0511, 0.8695, 0.7055], ["O", 0.1823, 0.3567, 0.6594], ["O", 0.0025, 0.5342, 0.6582], ["O", 0.1821, 0.4918, 0.716], ["Y", 0.2924, 0.4342, 0.928], ["O", 0.3172, 0.6386, 0.9587], ["O", 0.037, 0.0163, 0.6577], ["O", 0.9492, 0.6051, 0.722], ["O", 0.5025, 0.5016, 0.662], ["O", 0.9328, 0.9147, 0.778], ["O", 0.6584, 0.3306, 0.9609], ["Y", 0.3147, 0.9946, 0.9319], ["O", 0.5469, 0.7244, 0.8519], ["O", 0.7772, 0.783, 0.9009], ["O", 0.1611, 0.7276, 0.769], ["O", 0.9902, 0.9841, 0.9581], ["Hf", 0.3814, 0.7009, 0.8807], ["O", 0.4861, 0.4686, 0.9571], ["Y", 0.8062, 0.4635, 0.8657], ["O", 0.5202, 0.1445, 0.9111], ["Hf", 0.3316, 0.4945, 0.6886], ["O", 0.4922, 0.6643, 0.7099], ["O", 0.6743, 0.9997, 0.8373], ["O", 0.7895, 0.8168, 0.7177], ["Hf", 0.1983, 0.0056, 0.6773], ["O", 0.4852, 0.0171, 0.8075], ["Hf", 0.5163, 0.3151, 0.9306], ["Y", 0.0261, 0.8048, 0.7528], ["O", 0.6623, 0.266, 0.8452], ["O", 0.8921, 0.3931, 0.7802], ["Hf", 0.1716, 0.6635, 0.9364], ["O", 0.513, 0.8677, 0.7666], ["O", 0.6685, 0.3161, 0.6609], ["O", 0.4606, 0.9723, 0.9614], ["O", 0.8264, 0.6714, 0.6617], ["Hf", 0.6878, 0.1733, 0.6883], ["Y", 0.5314, 0.5176, 0.8652], ["Y", 0.4377, 0.0368, 0.7508], ["O", 0.2835, 0.5003, 0.8584], ["Hf", 0.9902, 0.6826, 0.6834], ["O", 0.8805, 0.9184, 0.8417], ["Y", 0.4894, 0.3064, 0.6906], ["Y", 0.4825, 0.8407, 0.6859], ["O", 0.3424, 0.1737, 0.6551], ["Y", 0.2652, 0.411, 0.8145], ["O", 0.3407, 0.6539, 0.6596], ["O", 0.4741, 0.611, 0.9053], ["O", 0.3501, 0.1764, 0.9578], ["O", 0.816, 0.0555, 0.9006]]}, "definitions": "The barrier for holes is the channel's valence edge less the insulator's, and that for electrons is the insulator's conduction edge less the channel's. By our own rule, the glass's valence edge passes over one filled level for every 20 anions, which in oxides usually puts it 0.2 to 0.7 eV under the highest, and with nitrogen can put it further. Its conduction edge passes over up to as many empty levels that are spread over fewer than ten atoms.", "run_times": ["r²SCAN and HSE06 on the channel's crystal (4 atoms): 11 s on 16 vCPUs (Intel Xeon).", "melt, quench and vibrations of the glass with PET-MAD, 6 runs (98 atoms): 1,055 to 2,148 s each on 4 vCPUs (AMD EPYC, Intel Xeon).", "r²SCAN relaxation of the glass in the DFT code, 6 runs (98 atoms): 150 to 453 s each on 16 vCPUs (AMD EPYC, Intel Xeon).", "levels of the glass in the DFT code, once with HSE06 and twice with dielectric-dependent PBE0, 6 runs (98 atoms): 297 to 705 s each on 16 vCPUs (AMD EPYC, Intel Xeon).", "melt and quench of the insulator on the channel with PET-MAD, 10 runs (283 atoms): 652 to 1,603 s each on 16 vCPUs (AMD EPYC, Intel Xeon).", "r²SCAN relaxation of the stack in the DFT code, 10 runs (373 atoms): 377 to 908 s each on 16 vCPUs (AMD EPYC, Intel Xeon)."]}